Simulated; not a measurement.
{"formula": "Rb6HBr3F2", "space_group": "C2/m", "property": "relaxed structure and formation energy", "method": {"name": "r²SCAN+rVV10", "program": "dft"}, "notes": ["A learned potential took the relaxation's first steps, and DFT finished it. No distortion of lower symmetry was looked for, except any that an order of spins or orbitals brings, so the crystal may be unstable against one.", "The hull is built from a list of measured and predicted phases of these elements, in the same method. Most of those were relaxed by a learned potential and then loosely by DFT, which in a few left the potential's cell as it was.", "A label such as Rb1 counts that element's sites, in the structure's order.", "The formation energy is relative to bcc Rb, H₂ molecules, solid Br₂ and F₂ molecules.", "Our list of phases has no other structure of this formula, so none was compared.", "The gap in r²SCAN+rVV10 is typically 20 to 30% too narrow, by our tests."], "structure": {"cell": {"a": 7.608, "b": 13.179, "c": 7.755, "beta": 109.08}, "sites": [["Rb", "4i", 0.2767, 0, 0.8001], ["Rb", "8j", 0.2396, 0.172, 0.2034], ["H", "2a", 0, 0, 0], ["Br", "2d", 0, 0.5, 0.5], ["Br", "4h", 0, 0.1627, 0.5], ["F", "4g", 0, 0.3327, 0]], "relaxed_in": "r²SCAN+rVV10", "before_relaxation": {"source": "a calculated one from the Alexandria database", "space_group": "C2/m", "cell": {"a": 7.805, "b": 13.519, "c": 7.995, "beta": 108.99}, "sites": [["Rb", "4i", 0.2725, 0, 0.7926], ["Rb", "8j", 0.2405, 0.171, 0.2089], ["H", "2a", 0, 0, 0], ["Br", "2d", 0, 0.5, 0.5], ["Br", "4h", 0, 0.1643, 0.5], ["F", "4g", 0, 0.3329, 0]]}}, "values": {"formation_energy_eV_per_atom": -1.965, "energy_above_hull_meV_per_atom": 46, "cohesive_energy_eV_per_atom": 3.09, "band_gap_eV": 4.14, "gap_is_direct": false, "least_direct_gap_eV": 4.34, "density_g_per_cm3": 3.58, "volume_Å3_per_atom": 30.62, "magnetic_order": "none", "dimensions_of_bonding": 3, "is_polar": false, "nearest_neighbours_Å": {"Rb–F": 2.9, "Rb–H": 2.99, "Rb–Br": 3.3}, "neighbours": {"Rb1": "2 F at 2.90 Å (F–Rb–F 99°), 1 H at 2.99 Å and 3 Br (1 at 3.30 and 2 at 3.35 Å) [RbF₂HBr₃ octahedron, uneven bonds, angles 80 to 99°]", "Rb2": "2 F at 2.90 and 2.91 Å (F–Rb–F 98°), 1 H at 3.01 Å and 3 Br (1 at 3.31 and 2 at 3.37 Å) [RbF₂HBr₃ octahedron, uneven bonds, angles 81 to 98°]", "H": "6 Rb (2 at 2.99 and 4 at 3.01 Å)", "Br1": "6 Rb (2 at 3.30 and 4 at 3.37 Å)", "Br2": "6 Rb (2 at 3.31, 2 at 3.35 and 2 at 3.37 Å)", "F": "6 Rb (4 at 2.90 and 2 at 2.91 Å)"}, "shortest_distances_of_other_pairs_Å": {"Rb–Rb": 3.78}, "lowest_mixture_of_other_formulas": [{"formula": "RbBr", "space_group": "Pm-3m", "share_of_atoms": 0.5, "formation_energy_eV_per_atom": -1.985, "structure_is_from": "the Materials Project"}, {"formula": "RbF", "space_group": "Fm-3m", "share_of_atoms": 0.333, "formation_energy_eV_per_atom": -2.916, "structure_is_from": "the Materials Project"}, {"formula": "RbH", "space_group": "Fm-3m", "share_of_atoms": 0.167, "formation_energy_eV_per_atom": -0.279, "structure_is_from": "the Materials Project"}], "energy_above_that_mixture_meV_per_atom": 46}, "notes_on_the_results": {"notes": ["The RbBr in the mixture lies 3 meV per atom below its usual form, which is in space group Fm-3m (COD 9009737).", "No moments survive from a start with parallel spins.", "The band gap is indirect, from the zone-boundary point k = (0, 0, 0.5) to Γ. The least direct gap lies at Γ. Here k is in the reciprocal axes of the conventional cell."], "on_the_method": {"known_error": "On compounds with a large volume per atom in our tests, it missed measured formation enthalpies by 0.06 eV per atom and volumes by 1.7% on average. Its competing phases and elements may have used any of our builds. Put on one zero, their energies agreed within 0.13 meV per atom in nine of ten, but about one magnetic run in fifty ended in another state."}}, "run_times": {"relaxation_and_ground_state": ["The learned potential PET-MAD, first guess at the structure, which DFT may not use (12 atoms): 10 s on 4 vCPUs (Intel Xeon).", "r²SCAN+rVV10 single point (12 atoms, 3×3×3 k-mesh, spin-polarised): 19 s on 4 vCPUs (Intel Xeon).", "r²SCAN+rVV10 relaxation, 2 runs (12 atoms): 6 s (5×5×5 k-mesh, 2 steps) and 14 s (3×3×3 k-mesh, 6 steps) on 16 vCPUs (Intel Xeon).", "r²SCAN+rVV10 single point with band energies (12 atoms, 3×3×3 k-mesh, bands at 69 k-points): 10 s on 16 vCPUs (Intel Xeon).", "r²SCAN+rVV10 single point with band energies (12 atoms, 3×3×3 k-mesh, bands at 10 k-points): 13 s on 4 vCPUs (Intel Xeon).", "Together these used 11 vCPU-minutes."]}}